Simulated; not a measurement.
{"formula": "Rb2ZrSi3O9", "space_group": "P6_3/m", "property": "band gap", "method": {"name": "HSE06, without phonons or spin–orbit coupling, but for the values that name the coupling", "program": "dft"}, "structure": {"cell": {"a": 7.065, "c": 10.265}, "sites": [["Rb", "4f", "1/3", "2/3", 0.0589], ["Zr", "2b", 0, 0, 0], ["Si", "6h", 0.3873, 0.1359, 0.25], ["O", "6h", 0.4948, 0.4035, 0.25], ["O", "12i", 0.034, 0.777, 0.6172]], "relaxed_in": "r²SCAN", "starting_structure": "a guess, made by putting other elements into another crystal's structure, and relaxing or resizing it with learned potentials"}, "values": {"band_gap_eV": 6.66, "gap_type": "indirect", "valence_top_at": "M", "conduction_bottom_at": "Γ", "least_direct_gap_eV": 6.9, "least_direct_gap_at": "Γ", "band_gap_with_spin_orbit_eV": 6.66}, "ground_state": {"method": "r²SCAN", "program": "dft", "energy_above_hull_meV_per_atom": 0, "band_gap_eV": 5.63, "magnetic_order": "none"}, "notes_on_the_results": {"notes": ["Spin–orbit coupling doesn't change the gap in r²SCAN on this structure, and so is taken not to change HSE06's."], "on_the_method": {"known_error": "In our tests on 19 crystals other than halides to which it gave over 6 eV, HSE06 missed the measured gap, mostly an edge of absorption, by 0.65 eV on average, and was usually too narrow."}}, "run_times": {"this_property": ["HSE06 single point with band energies (30 atoms, 18 k-points, bands at 2 k-points): 29 s on 16 vCPUs (Intel Xeon).", "r²SCAN+SOC single point with band energies (30 atoms, 48 k-points, with a search for the band edges over many further k-points): 17 s on 16 vCPUs (Intel Xeon).", "Together these used 12 vCPU-minutes.", "Of these, the runs added for a study of the band edges with spin–orbit coupling (methods run: r²SCAN+SOC) used 4.5 vCPU-minutes.", "A calculation may also rest on runs that weren't added for it."]}}